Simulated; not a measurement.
{"formula": "BaYCo4O7", "space_group": "Cc", "property": "relaxed structure and formation energy", "method": {"name": "r²SCAN+U (U = 2.3 eV on Co)", "program": "dft", "known_error": "On oxides and halides with a U in our tests, it missed measured formation enthalpies by 0.03 eV per atom and volumes by 1% on average. Its competing phases and elements may have used any of our builds. Put on one zero, their energies agreed within 0.13 meV per atom in nine of ten, but about one magnetic run in fifty ended in another state."}, "notes": ["The hull is built from a list of measured and predicted phases of these elements, in the same method. Most of those were relaxed by a learned potential and then loosely by DFT, which in a few left the potential's cell as it was.", "The energies of the metals with a U, and of O₂, F₂ and Cl₂, each have a shift that is fitted to measured formation enthalpies.", "A label such as Co1 counts that element's sites, in the structure's order.", "The formation energy is relative to bcc Ba, hcp Y (ferromagnetic in r²SCAN, unlike the real metal; the moments lower that metal by about 40 meV per Y atom), Co's fitted energy and O₂'s fitted energy.", "In our tests on oxides, the gap in r²SCAN with a U missed measured ones by 0.5 eV on average, and was about as often too wide as too narrow.", "r²SCAN+U can choose the wrong magnetic order, or give one to a crystal that really has none."], "caution": "Some of these results are doubtful; see the notes after them.", "structure": {"cell": {"a": 6.312, "b": 10.912, "c": 10.292, "beta": 90.78}, "sites": [["Ba", "4a", 0, 0.1642, 0], ["Y", "4a", -0.0023, 0.162, 0.3807], ["Co", "4a", -0.0024, 0.4942, 0.9428], ["Co", "4a", 0.2462, 0.0961, 0.692], ["Co", "4a", 0.2566, 0.4221, 0.1894], ["Co", "4a", 0.4782, 0.1685, 0.1861], ["O", "4a", -0.0076, 0.4966, 0.7499], ["O", "4a", 0.012, 0.0094, 0.766], ["O", "4a", 0.2133, 0.2628, 0.764], ["O", "4a", 0.2244, 0.247, 0.2357], ["O", "4a", 0.2834, 0.1208, 0.5053], ["O", "4a", 0.2803, 0.4497, 0.0042], ["O", "4a", 0.4445, 0.1622, 0.0067]], "relaxed_in": "r²SCAN+U (U = 2.3 eV on Co)", "before_relaxation": {"source": "a calculated one from the Materials Project", "space_group": "Cc", "cell": {"a": 6.4, "b": 11.036, "c": 10.449, "beta": 90.3}, "sites": [["Ba", "4a", 0, 0.1644, 0], ["Y", "4a", 0.0024, 0.1653, 0.392], ["Co", "4a", 0.0027, 0.4944, 0.9569], ["Co", "4a", 0.2508, 0.0877, 0.7015], ["Co", "4a", 0.2632, 0.4223, 0.2016], ["Co", "4a", 0.4923, 0.1708, 0.2019], ["O", "4a", 0.0027, 0.4964, 0.7624], ["O", "4a", 0.0137, 0.0023, 0.7739], ["O", "4a", 0.2274, 0.2544, 0.776], ["O", "4a", 0.2611, 0.2554, 0.2718], ["O", "4a", 0.2755, 0.1087, 0.5173], ["O", "4a", 0.276, 0.4389, 0.0162], ["O", "4a", 0.461, 0.1627, 0.0237]]}}, "values": {"formation_energy_eV_per_atom": -2.046, "energy_above_hull_meV_per_atom": 6, "band_gap_eV": 0.83, "gap_is_direct": true, "least_direct_gap_eV": 0.83, "density_g_per_cm3": 5.38, "volume_Å3_per_atom": 13.63, "magnetic_order": "ferrimagnetic", "kind_of_order_is_decided_in_this_method": true, "net_moment_μB_per_formula_unit": 1.0, "dimensions_of_bonding": 3, "is_polar": true, "nearest_neighbours_Å": {"Co–O": 1.84, "Y–O": 2.21, "Ba–O": 2.72}, "neighbours": {"Ba": "12 O at 2.72 to 3.59 Å [distorted BaO₁₂ anticuboctahedron]", "Y": "6 O at 2.21 to 2.34 Å [YO₆ octahedron, angles 83 to 97°]", "Co1, Co2 and Co3": "4 O at 1.92 to 2.00 Å [CoO₄ tetrahedron, angles 102 to 124°]", "Co4": "4 O at 1.84 to 1.92 Å [CoO₄ tetrahedron, angles 101 to 122°]", "O1": "4 Co at 1.92 to 2.00 Å", "O2, O3, O4 and O7": "2 Co at 1.84 to 1.98 Å (106 to 110° apart), 1 Y at 2.21 to 2.34 Å and 2 Ba (1 at 2.81 to 2.99 and 1 at 3.33 to 3.51 Å)", "O5 and O6": "2 Co at 1.94 to 1.96 Å (106 to 109° apart), 1 Y at 2.24 Å and 1 Ba at 2.72 Å"}, "shortest_distances_of_other_pairs_Å": {"Co–Co": 3.08, "Ba–Co": 3.55, "Y–Co": 3.6, "Ba–Y": 3.76}, "lowest_mixture_of_other_formulas": [{"formula": "CoO", "space_group": "P6_3mc", "share_of_atoms": 0.344, "formation_energy_eV_per_atom": -1.233, "structure_is_from": "the Materials Project"}, {"formula": "Ba5Y8Co4O21", "space_group": "I4/m", "share_of_atoms": 0.308, "formation_energy_eV_per_atom": -3.14, "structure_is_by_analogy": true}, {"formula": "Co3O4", "space_group": "Fd-3m", "share_of_atoms": 0.184, "formation_energy_eV_per_atom": -1.309, "structure_is_from": "the Materials Project"}, {"formula": "Ba6Y2Co4O15", "space_group": "P2/c", "share_of_atoms": 0.164, "formation_energy_eV_per_atom": -2.565, "structure_is_from": "the Materials Project"}], "energy_above_that_mixture_meV_per_atom": 6}, "measured": ["Measured on BaYCo4O7 (P63mc): volume 13.54 Å³/atom (diffraction)."], "notes_on_the_results": {"notes": ["DFT reaches this structure both by itself and after a learned potential has taken the relaxation's first steps. No distortion of lower symmetry was looked for, except any that an order of spins or orbitals brings, so the crystal may be unstable against one.", "The crystal's relaxation moved far from the starting structure.", "Through its 12 O, Ba shares faces with 4 Y, edges with 12 Co, and corners with 12 Ba. Through its 6 O, Y shares faces with 4 Ba, and corners with 12 Co. Through its 4 O, each Co shares edges with 3 Ba, and corners with 3 Y and 6 Co (Co–O–Co 106 to 112°).", "The CoO in the mixture lies 4 meV per atom below its usual form, which is in space group Fm-3m (COD 1533087).", "Another structure of this formula, one from the Materials Project in space group Cmc2_1, lies 5 meV per atom above the crystal, which counts as a tie, and has nearly the same volume.", "Occupations of the d shells' natural orbitals, out of 1 for each spin, with U = 2.3 eV on Co: Co1, majority 1.00, 0.99 × 3, 0.98 and minority 0.99 × 2, 0.12, 0.11, 0.10; Co2, majority 1.00, 0.99 × 2, 0.98 × 2 and minority 0.99 × 2, 0.14, 0.11, 0.10; Co3, majority 1.00 × 2, 0.99 × 3 and minority 0.99, 0.98, 0.13, 0.11 × 2; Co4, majority 1.00 × 2, 0.99 × 3 and minority 0.99, 0.35, 0.28, 0.23, 0.19.", "The electrons with a U may settle in several states, and this is the lowest that a search found in this cell.", "The band gap is direct, at the zone-boundary point k = (0.5, 0.5, 0). Both edges of the gap belong to the minority spin. Here k is in the reciprocal axes of the conventional cell."]}, "run_times": {"relaxation_and_ground_state": ["The learned potential PET-OMat, first guess at the structure, which DFT may not use (26 atoms): 8 s on 4 vCPUs (Intel Xeon).", "r²SCAN+U single point, 95 runs (spin-polarised): from 14 s (26 atoms, 30 k-points, light settings) to 93 s (52 atoms, 48 k-points, light settings) on 16 vCPUs, summing to 48 min.", "r²SCAN+U single point, 5 runs (26 atoms): from 22 s (18 k-points, spin-polarised, light settings) to 71 s (24 k-points, spin-polarised) on 4 vCPUs (AMD EPYC), summing to 3.5 min.", "r²SCAN+U search for the lowest filling of the orbitals, 3 runs (26 atoms, 12 k-points, spin-polarised, light settings): 61 s to 25 min each on 4 vCPUs, summing to 36 min.", "r²SCAN+U relaxation, 8 runs (spin-polarised): from 55 s (26 atoms, 18 k-points, 9 steps) to 8.1 min (52 atoms, 36 k-points, 9 steps) on 16 vCPUs (AMD EPYC), summing to 25 min.", "r²SCAN+U single point with band energies, 2 runs (26 atoms, 108 k-points, spin-polarised): 44 s (bands at 25 k-points) and 96 s (bands at 119 k-points) on 16 vCPUs (AMD EPYC).", "Together these used 23 vCPU-hours."]}}